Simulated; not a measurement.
{"formula": "NpSnBr6", "space_group": "C2/m", "property": "refractive index and optical absorption", "method": {"name": "r²SCAN+rVV10 by independent particles, moved to HSE06's gap, without excitons, local fields, phonons or spin–orbit coupling", "program": "dft", "known_error": "We have no test on magnets, and in our tests on 54 other crystals with direct gaps over 1.2 eV, it missed the refractive index measured below the gap by 3% on average."}, "notes": ["In a magnet one shift for all transitions is crude, and those within an ion's own shell, which colour many such crystals, are missing. Local fields would lower the index and the absorption most for light polarised perpendicular to its layers. In our tests on four layered semiconductors, that index less the one within the layers was 0.2 to 0.6 too high, so a large birefringence may be half the real one, and a small one many times too small or of the wrong sign. With Np, spin–orbit coupling could lower the edge by anything from almost nothing to about 1.2 eV, and no value from this spectrum is corrected for that. If p, d or f levels of Np form a band edge, spin–orbit coupling mixes them, which can brighten a weak or forbidden transition, though not one that parity forbids, and can shrink the spread between polarisations. r²SCAN+rVV10 misplaces the f levels of Np, so the transitions from or to them are unreliable.", "Spin–orbit coupling, which is left out, splits a partly filled f shell, and may change the gap and this spectrum markedly.", "The onsets share the error of HSE06's gap. We have no test on such magnets, and in our tests on four magnetic dioxides of actinides HSE06 missed the measured gap by 0.3 eV on average.", "The remaining notes are on the crystal's structure and ground state.", "A partly filled 5f shell has several states in r²SCAN, and a calculation can end in one that is up to 0.1 eV per atom above the lowest, with another gap and another ranking of the magnetic orders.", "The ground state's moments on neptunium are the spins alone, without the orbital moments that spin–orbit coupling brings. The real moments on neptunium, and their order, may be quite different, or they may vanish.", "r²SCAN puts the filled 5f levels of neptunium too high and the empty ones too low, so the real gap may be much wider than r²SCAN's, as it was by 1.5 to 2 eV in our tests of three dioxides.", "r²SCAN+rVV10 can choose the wrong magnetic order, or give one to a crystal that really has none."], "structure": {"cell": {"a": 7.113, "b": 11.553, "c": 7.063, "beta": 106.47}, "sites": [["Np", "2a", 0, 0, 0], ["Sn", "2d", 0, 0.5, 0.5], ["Br", "4i", 0.2549, 0, 0.7709], ["Br", "8j", 0.2283, 0.1659, 0.2441]], "relaxed_in": "r²SCAN+rVV10", "starting_structure": "a calculated one from the Alexandria database"}, "values": {"refractive_index_at_long_wavelengths": 2.17, "electronic_permittivity": 4.72, "refractive_index_at_589_nm": 2.49, "refractive_index_at_589_nm_by_polarisation": {"along b": 2.14, "at 47° from a": 2.46, "at 30° from c": 2.86}, "birefringence_at_long_wavelengths": 0.256, "birefringence_at_589_nm": 0.721, "abbe_number": null, "onset_of_direct_absorption_at_1_per_μm_eV": 1.94, "onset_above_band_gap_eV": 0.08, "onset_of_direct_absorption_at_10_per_μm_eV": 2.47, "direct_absorption_at_589_nm_per_μm": 8.3, "efficiency_of_an_ideal_solar_cell_0.5_μm_thick_by_direct_absorption_percent": 22.6}, "ground_state": {"method": "r²SCAN+rVV10", "program": "dft", "energy_above_hull_meV_per_atom": 57, "magnetic_order": "antiferromagnetic"}, "notes_on_the_results": {"notes": ["Every transition is moved up by 0.79 eV, which makes the least direct gap 1.90 eV, as in HSE06. The band gap in HSE06 is 1.86 eV, and without phonons nothing is absorbed between the two.", "The transition across r²SCAN+rVV10's least direct gap is forbidden or nearly so: its Kane energy 2|p|²/m is under 0.01 eV. The first transition at that point whose mean Kane energy is 1 eV or more lies 2.27 eV higher.", "Some polarisation reaches 1 per μm at 1.91 eV, and at 2.62 eV all of them do, a spread of 0.71 eV. The first polarisation lies at 34° from c and the last along b, 88° apart.", "Up to 9 eV, the mean ε₂, smoothed by 0.1 eV, has 6 peaks, of which the lowest in energy and the most prominent are 1.5 at 2.1 eV, 1.5 at 3.2 eV, 6.0 at 4.8 eV and 6.1 at 6.4 eV.", "Light of 589 nm lies above the direct gap, so the index there is the real part of a complex one, which we haven't tested and which can change fast with the wavelength. The mean index doesn't rise from 656 nm to 486, where it is 2.44 and 2.21, so it has no Abbe number.", "The mean indices, the absorption, its onsets and the efficiency are from n and k averaged over the three principal polarisations, whose permittivities are the eigenvalues of the complex tensor. The electronic permittivity is the mean of those eigenvalues in the static limit, and so needn't be the mean index squared. At 589 nm the three polarisations have indices of 2.14, 2.46 and 2.86, and coefficients 4πk/λ of 0.33, 2.6 and 22 per μm. The onsets that are given for single polarisations are for linear ones, which needn't be these. Where the polarisations differ much, a real film or powder can be far from their mean, depending on its grains' size and orientation.", "Sunlight (AM1.5G) offers 17.9 mA/cm² above the band gap of 1.86 eV, of which a film 500 nm thick on a mirror, with no reflection at its front, absorbs 15.7. With only the radiative loss of a perfect absorber with that gap, a film's efficiency would be 22.6%."]}, "run_times": {"this_property": ["HSE06 single point with band energies, 2 runs (16 atoms, 18 k-points, bands at 8 k-points, spin-polarised): 6.1 to 6.9 min each on 32 vCPUs (Intel Xeon).", "PBEsol+U single point, 2 runs (16 atoms, 4 k-points, spin-polarised): 22 s to 2.3 min each on 4 vCPUs (Intel Xeon).", "PBEsol+U search for the lowest filling of the orbitals (16 atoms, 4 k-points, spin-polarised, light settings): 2.0 min on 4 vCPUs (Intel Xeon).", "r²SCAN+rVV10 single point with independent-particle optics, 2 runs (16 atoms, 90 k-points, spin-polarised): 91 s (1 k-point for the optics, 51 empty bands) and 15 min (119 empty bands, k·p interpolation between the k-points) on 16 vCPUs (AMD EPYC).", "Together these used 12 vCPU-hours."]}}